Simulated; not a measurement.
{"formula": "Cs2Sn2Se3", "space_group": "P-1", "property": "spin–orbit splittings at the band edges", "method": {"name": "r²SCAN with spin–orbit coupling", "program": "dft", "known_error": "In our tests on 11 semiconductors with no atom heavier than tellurium, r²SCAN's split-off energies were typically 5% under the measured ones (in Carrier and Wei, arXiv:cond-mat/0403409), while its gaps are usually too narrow, and its spin splittings have had only one test against measurement (Sakano et al., arXiv:1205.3005)."}, "notes": ["The bands, and so the gap, were made self-consistent with spin–orbit coupling, with no atom moved.", "The crystal has an inversion, which with time reversal keeps every level twofold, so no band's spins are split.", "Coordinates of k are in the reciprocal axes of the conventional cell.", "The remaining notes are on the crystal's structure and ground state.", "The gap in r²SCAN+rVV10 is typically 20 to 30% too narrow, by our tests."], "structure": {"cell": {"a": 6.116, "b": 6.819, "c": 7.186, "alpha": 111.18, "beta": 106.83, "gamma": 87.38}, "sites": [["Cs", "2i", 0.4468, 0.7058, 0.792], ["Sn", "2i", 0.1155, 0.817, 0.2845], ["Se", "1a", 0, 0, 0], ["Se", "2i", 0.2892, 0.1598, 0.6257]], "relaxed_in": "r²SCAN+rVV10", "starting_structure": "a calculated one from the Alexandria database"}, "values": {"r²SCAN_gap_without_the_coupling_eV": 1.53, "r²SCAN_gap_with_the_coupling_eV": 1.5, "valence_top_at": "near k = (0.42, −0.02, 0.1)", "conduction_bottom_at": "zone-boundary point k = (0, 0, 0.5)", "valence_spin_splitting_meV": 0, "valence_spin_splitting_coefficient_α_eV_Å": 0, "conduction_spin_splitting_meV": 0, "conduction_spin_splitting_coefficient_α_eV_Å": 0}, "ground_state": {"method": "r²SCAN+rVV10", "program": "dft", "energy_above_hull_meV_per_atom": 66, "magnetic_order": "none"}, "notes_on_the_results": {"notes": ["Without the coupling, neither edge is a threefold level that lies clear of the other bands, so no split-off energy is given."]}, "run_times": {"this_property": ["r²SCAN single point, 2 runs (7 atoms): 7 s (36 k-points) and 16 s (150 k-points) on 4 vCPUs (Intel Xeon).", "r²SCAN single point with band energies (7 atoms, 36 k-points, bands at 156 k-points): 7 s on 16 vCPUs (Intel Xeon).", "r²SCAN single point with band energies, 2 runs (7 atoms, 36 k-points): 11 s (bands at 30 k-points) and 15 s (bands at 89 k-points) on 4 vCPUs (Intel Xeon).", "r²SCAN+SOC single point with band energies (7 atoms, 36 k-points, with a search for the band edges over many further k-points): 13 s on 16 vCPUs (Intel Xeon).", "Together these used 8.6 vCPU-minutes."]}}